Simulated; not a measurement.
{"formula": "Na4Ra3Sb4", "space_group": "Immm", "property": "relaxed structure and formation energy", "method": {"name": "r²SCAN+rVV10", "program": "dft", "known_error": "On compounds with a large volume per atom in our tests, it missed measured formation enthalpies by 0.06 eV per atom and volumes by 1.7% on average."}, "notes": ["A learned potential took the relaxation's first steps, and DFT finished it. No distortion of lower symmetry was looked for, except any that an order of spins or orbitals brings, so the crystal may be unstable against one.", "The hull is built from a list of measured and predicted phases of these elements, in the same method. Most of those were relaxed by a learned potential and then loosely by DFT, which in a few left the potential's cell as it was.", "A label such as Ra1 counts that element's sites, in the structure's order.", "The formation energy is relative to bcc Na, bcc Ra and rhombohedral Sb.", "Our list of phases has no other structure of this formula, so none was compared.", "Nearly all the compounds of Ra from which the hull is built are copies of like elements' compounds, so a missing competing phase is likelier than usual.", "Radium has no stable isotope, so this crystal is radioactive."], "caution": "Some of these results are doubtful; see the notes after them.", "structure": {"cell": {"a": 5.29, "b": 8.16, "c": 17.421}, "sites": [["Na", "8l", 0, 0.3022, 0.3246], ["Ra", "2a", 0, 0, 0], ["Ra", "4j", 0.5, 0, 0.3706], ["Sb", "4h", 0, 0.1764, 0.5], ["Sb", "4i", 0, 0, 0.2106]], "relaxed_in": "r²SCAN+rVV10", "before_relaxation": {"source": "a guess, made by putting other elements into another crystal's structure, with its cell estimated from like compounds, by learned potentials and a fit to DFT's volumes", "space_group": "Immm", "cell": {"a": 5.304, "b": 8.388, "c": 17.583}, "sites": [["Na", "8l", 0, 0.3034, 0.3259], ["Ra", "2a", 0, 0, 0], ["Ra", "4j", 0.5, 0, 0.3708], ["Sb", "4h", 0, 0.1776, 0.5], ["Sb", "4i", 0, 0, 0.2116]]}}, "values": {"formation_energy_eV_per_atom": -0.908, "energy_above_hull_meV_per_atom": 0, "cohesive_energy_eV_per_atom": 2.79, "band_gap_eV": 0.06, "gap_is_direct": false, "least_direct_gap_eV": 0.28, "density_g_per_cm3": 5.55, "volume_Å3_per_atom": 34.18, "magnetic_order": "none", "formation_energy_with_spin_orbit_eV_per_atom": -0.911, "band_gap_with_spin_orbit_eV": 0.0, "states_at_fermi_level_with_spin_orbit_per_eV_per_atom": 0.018, "dimensions_of_bonding": 3, "is_polar": false, "nearest_neighbours_Å": {"Sb–Sb": 2.88, "Na–Sb": 3.16, "Ra–Sb": 3.67, "Na–Ra": 3.7}, "neighbours": {"Na": "4 Sb (2 at 3.16, 1 at 3.17 and 1 at 3.22 Å), 3 Na (1 at 3.23 and 2 at 3.81 Å) and 3 Ra (2 at 3.70 and 1 at 3.76 Å)", "Ra1": "6 Sb (2 at 3.67 and 4 at 3.74 Å), 8 Na at 4.35 Å and 4 Ra at 4.66 Å", "Ra2": "6 Na (4 at 3.70 and 2 at 3.76 Å), 6 Sb (4 at 3.76 and 2 at 3.84 Å) and 3 Ra (1 at 4.51 and 2 at 4.66 Å) [2 more Sb at 4.32 Å]", "Sb1": "1 Sb at 2.88 Å, 2 Na at 3.22 Å and 6 Ra (2 at 3.74 and 4 at 3.76 Å)", "Sb2": "6 Na (4 at 3.16 and 2 at 3.17 Å) and 3 Ra (1 at 3.67 and 2 at 3.84 Å) [2 more Ra at 4.32 Å]"}, "lowest_mixture_of_other_formulas": [{"formula": "NaRaSb", "space_group": "P-62m", "share_of_atoms": 0.545, "formation_energy_eV_per_atom": -0.978, "structure_is_by_analogy": true}, {"formula": "Na2RaSb2", "space_group": "I4/mmm", "share_of_atoms": 0.455, "formation_energy_eV_per_atom": -0.771, "structure_is_by_analogy": true}], "energy_above_that_mixture_meV_per_atom": -24}, "notes_on_the_results": {"notes": ["The values with spin–orbit coupling rest on a further run, with no atom moved. All the others leave it out. The states at the Fermi level that it has with the coupling are averaged over about 0.1 eV, and the mesh of k-points doesn't resolve so few.", "With a gap as narrow as this crystal's, r²SCAN+rVV10 can put the wrong valley lowest, as it does in Ge.", "The relaxed crystal is itself among the listed phases, one built by analogy with a form of Li₄Ba₃Sb₄.", "No moments survive from a start with parallel spins.", "The band gap is indirect, from the zone-boundary point k = (0, 0, 1) to a point near k = (0, 0.49, 0.03). The least direct gap lies at a point near k = (0, 0.47, 0). Here k is in the reciprocal axes of the conventional cell.", "With spin–orbit coupling any gap is at most 0.04 eV.", "In r²SCAN+rVV10, a gap as narrow as this crystal's is often half the real one, or less."]}, "run_times": {"relaxation_and_ground_state": ["The learned potential PET-MAD, first guess at the structure, which DFT may not use (11 atoms): 9 s on 4 vCPUs (Intel Xeon).", "r²SCAN+rVV10 single point, 5 runs (11 atoms): from 23 s (45 k-points, light settings) to 1.7 min (24 k-points, spin-polarised) on 4 vCPUs (Intel Xeon), summing to 4.8 min.", "r²SCAN+rVV10 relaxation (11 atoms, 120 k-points, 10 steps): 2.6 min on 16 vCPUs (Intel Xeon).", "r²SCAN+rVV10 single point with band energies (11 atoms, 60 k-points, bands at 78 k-points): 31 s on 16 vCPUs (Intel Xeon).", "r²SCAN+rVV10 single point with band energies, 2 runs (11 atoms, 60 k-points): 49 s (bands at 12 k-points) and 52 s (bands at 11 k-points) on 4 vCPUs (Intel Xeon).", "r²SCAN+rVV10+SOC single point with band energies (11 atoms, 45 k-points, bands at 12 k-points): 78 s on 16 vCPUs (Intel Xeon).", "r²SCAN+rVV10+SOC single point with density of states (11 atoms, 48 k-points, 384-point k-mesh for the density of states): 4.0 min on 16 vCPUs (Intel Xeon).", "Together these used 2.7 vCPU-hours."]}}